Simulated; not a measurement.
{"formula": "KPO2NH", "space_group": "R-3", "property": "core-level shift in X-ray photoemission", "of": {"line": "O 1s", "reference": "IrO₂, in space group 136"}, "method": {"name": "r²SCAN without spin–orbit coupling, with a core electron taken out of one atom in a supercell of 72 atoms, and the valence electrons relaxed (ΔSCF). Our own script subtracts the reference crystal's result", "program": "VASP 6.6.1, with our DFT code and pydefect 0.10.1 for a charged supercell's images", "known_error": "In our tests on 16 lines of oxides with a gap, 11 shifts were 0.4 to 1.5 eV above the measured ones, by 1.1 on average, and the others, which were Ti's and those of the narrow-gap Bi₂O₂Se, were up to 0.8 below them."}, "notes": ["The hole leaves the supercell charged. The screening part includes a correction of +0.85 eV for its periodic images, with the electrons' permittivity of 2.4 to 2.5 that our DFT code gives in r²SCAN.", "Counted from the valence band's top, as the known error's measurements of such crystals are too, a shift tells as much of that top as of the atom's charge. Counted from the Fermi level, as most spectra are, the line would lie higher by up to that top's real distance from the conduction band. The top is r²SCAN's, whose error differs between kinds of state, so a small shift between two crystals with unlike tops may be the functional's.", "The sites of O are numbered as the structure lists them, and a value without a site is the mean over its atoms.", "A positive shift is a higher binding energy than the reference's. The initial-state part is from the level's depth in the ground state, and the screening part is positive where the hole is screened less well than in the reference. Satellites, vibrations and surfaces are left out.", "The level's depth is from the crystal's own cell, and the screening part from two runs of the supercell with the same settings, with the hole and without. There the hole's atom is a species of its own, and the others may have softer PAW files.", "The reference was calculated at its measured structure.", "The remaining notes are on the crystal's structure and ground state.", "The gap in r²SCAN is typically 20 to 30% too narrow, by our tests."], "structure": {"cell": {"a": 12.641, "c": 10.174}, "sites": [["K", "18f", 0.0376, 0.2636, 0.0902], ["P", "18f", 0.0229, 0.1472, 0.6976], ["O", "18f", 0.029, 0.1749, 0.8411], ["O", "18f", 0.0392, 0.2437, 0.6], ["N", "18f", 0.0211, 0.1332, 0.3379], ["H", "18f", 0.0284, 0.1696, 0.43]], "relaxed_in": "r²SCAN", "starting_structure": "a calculated one from the Materials Project"}, "values": {"binding_energy_from_the_valence_band_top_eV": 528.95, "binding_energy_shift_eV": -1.05, "initial_state_part_eV": -3.97, "screening_part_eV": 2.92, "binding_energy_from_the_valence_band_top_by_site_eV": {"O1": 528.89, "O2": 529.01}, "binding_energy_shift_by_site_eV": {"O1": -1.11, "O2": -0.99}, "initial_state_part_by_site_eV": {"O1": -4.07, "O2": -3.87}, "screening_part_by_site_eV": {"O1": 2.95, "O2": 2.88}, "counted_from": "the valence band's top", "reference_counted_from": "the Fermi level"}, "ground_state": {"method": "r²SCAN", "program": "our DFT code", "energy_above_hull_meV_per_atom": 0, "magnetic_order": "none"}, "run_times": {"this_property": ["Our DFT code, r²SCAN DFPT permittivity and Born charges with their ground state (36 atoms, 3×3×3 k-mesh, further k-points of its own for the field's response): 20 s on 16 vCPUs (AMD EPYC).", "pydefect, image-charge correction: 1 s on 4 vCPUs (AMD EPYC).", "Its runs, timed or not, include those on its reference."]}}